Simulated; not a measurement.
{"formula": "Sc4Co3In", "space_group": "P4/mmm", "property": "orbital make-up of the electronic states", "method": {"name": "r²SCAN, with Löwdin's projections of the states", "program": "our DFT code", "known_error": "In our tests on 61 crystals, our DFT code and VASP agreed within 0.05 eV on a centre and 1 point on a share nine times in ten, but another choice of orbitals often changes a share by 10 to 60% of itself, and typically moves a centre by 0.1 eV, or by 0.3 for an early metal's d and 0.7 for a metal's p."}, "notes": ["Our DFT code projects the states on free atoms' orbitals, made orthogonal by Löwdin's method, and our own script averages over energy, so counts and shares are approximate.", "A shell's centre is the mean energy of the middle 80% of its filled states, over all its element's atoms, and its marks are the means around their 10% and 90% points. Its count includes its share of the bonds, so a formally empty shell has one too.", "Energies are from the Fermi level, and states are counted down to −12 eV, or −17 for Sc 3d, In 5s and In 5p. A shell may have gaps between its marks, so its centre is a mean and needn't be a level. Weight in a distant band can pull a mark far out, and the centre too.", "Densities of states are of both spins, and are converged to about 5%, except beside narrow peaks and in dips. Those at the Fermi level are averaged over about 0.1 eV, so beside a steep edge they take in its tail.", "The rest of the states lies in shells that aren't named, such as most elements' outer s, or in no orbital, as between the atoms. Most metals' empty p shells aren't projected on, so their neighbours' counts and shares take in part of that weight.", "The d shell of Sc is wide enough to take in part of the neighbours' states, so its weight in the filled states and at the Fermi level can be too high.", "These states are calculated without spin–orbit coupling, which would split In 5p.", "The remaining notes are on the crystal's structure and ground state.", "r²SCAN puts the magnetic metals Cr, Fe and Co too low in energy beside many of their compounds, so one that has been made can seem unstable, most of all where that element is among its competing phases.", "r²SCAN can give a metal moments that are too large, or that the real one lacks, and can choose the wrong order."], "structure": {"cell": {"a": 3.199, "c": 13.564}, "sites": [["Sc", "2g", 0, 0, 0.1147], ["Sc", "2g", 0, 0, 0.3414], ["Co", "1c", 0.5, 0.5, 0], ["Co", "2h", 0.5, 0.5, 0.2353], ["In", "1d", 0.5, 0.5, 0.5]], "relaxed_in": "r²SCAN", "starting_structure": "a guess, made by putting other elements into another crystal's structure, and relaxing or resizing it with learned potentials"}, "values": {"filled_shells": {"Sc 3d": {"electrons_per_atom": 2.0, "centre_eV": -1.73, "lower_mark_eV": -3.5, "upper_mark_eV": -0.5}, "Co 3d": {"electrons_per_atom": 7.9, "centre_eV": -1.85, "lower_mark_eV": -3.0, "upper_mark_eV": -0.9}, "In 5s": {"electrons_per_atom": 1.2, "centre_eV": -5.9, "lower_mark_eV": -8.2, "upper_mark_eV": -2.7}, "In 5p": {"electrons_per_atom": 2.5, "centre_eV": -2.56, "lower_mark_eV": -6.2, "upper_mark_eV": -0.6}}, "states_at_the_fermi_level_per_eV_per_atom": 0.29, "mean_states_per_eV_per_atom_in_ranges_from_the_fermi_level": {"−1.5 to 0 eV": 1.14, "−0.3 to 0 eV": 0.32, "0 to 0.3 eV": 0.35, "0 to 1.5 eV": 0.53}, "shares_at_the_fermi_level_percent": {"Sc 3d": 54, "Co 3d": 13, "In 5p": 10, "In 5s": 1, "the rest": 22}, "states_at_the_fermi_level_per_eV_per_atom_of_its_element": {"Sc 3d": 0.31, "Co 3d": 0.1, "In 5s": 0.016, "In 5p": 0.23}}, "ground_state": {"method": "r²SCAN", "program": "our DFT code", "energy_above_hull_meV_per_atom": 1, "magnetic_order": "ferromagnetic"}, "notes_on_the_results": {"notes": ["Within 1.5 eV of the Fermi level the density of states, per eV and atom and averaged over about 0.1 eV, is highest (2.00) at −1.45 eV. Within 1.5 eV of the Fermi level it is lowest (0.28) at −0.05 eV."]}, "run_times": {"this_property": ["Our DFT code, r²SCAN single point with density of states (8 atoms, 363 k-points, 2,205-point k-mesh for the density of states, spin-polarised): 28 s on 16 vCPUs (AMD EPYC)."]}}